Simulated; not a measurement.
{"material": "β-Al₀.₇₅Ga₁.₂₅O₃/β-Ga₂O₃ on β-Al₀.₂₅Ga₁.₇₅O₃(010)", "family": "junctions of β-Ga₂O₃'s alloys", "design": {"substrate": "beta-Al0.25Ga1.75O3", "face": "010", "first": "beta-Al0.75Ga1.25O3", "second": "beta-Ga2O3"}, "junction": "β-Al₀.₇₅Ga₁.₂₅O₃/β-Ga₂O₃ on β-Al₀.₂₅Ga₁.₇₅O₃(010)", "structure": "β-gallia", "substrate": "β-Al₀.₂₅Ga₁.₇₅O₃", "face": "(010)", "method": {"program": "dft", "version": "0.2.0 for most permittivities and relaxations of superlattices", "settings": "PAW at 520 eV. Each layer is relaxed in r²SCAN as a strained bulk crystal. Its band edges are those of a dielectric-dependent hybrid, which is PBE0 with its share of exact exchange set once to the inverse of the layer's electronic permittivity in r²SCAN. r²SCAN adds the shifts from a finer k-mesh and from spin–orbit coupling. The potentials at the atoms of an r²SCAN superlattice line up the two layers, whose middles are held while the interfaces relax, and the barriers are the mean of its two interfaces'."}, "check_against_measurements": {"summary": "The barrier for electrons was compared with 10 measured junctions of β-(Al,Ga)₂O₃ on β-Ga₂O₃ (Bhuiyan et al., 2020, 2021 and 2023; Wakabayashi et al., 2018), each a valence offset from photoemission plus measured gaps, with up to 52% Al, which was rounded to eighths. Its mean error was 0.07 eV in a value and 0.12 eV in a change between two junctions, but nine of the ten come from one laboratory and are uncertain by 0.15 to 0.2 eV, and four are on (100), which isn't offered here since its calculated value depends by up to 0.2 eV on where the alloy's cell is cut. The barrier for holes, on which the type of alignment rests, failed its check, and the face's effect, alloys with In or more Al, other substrates and the gaps are unchecked.", "properties": {"barrier for electrons": {"bar": "met", "least_change_taken_as_resolved": "0.2 eV"}}, "failed": {"barrier for holes": "an error in a change of 0.133 eV, against a bar of 0.06 and 0.125 for predicting no change"}}, "warnings": "An alloy is one small ordered cell, the interfaces are undoped, and the atoms don't vibrate. Whether a layer could be grown, or would relax its strain, separate or take another structure, is untested.", "definitions": "The barrier for electrons is the second layer's conduction edge less the first's, and that for holes is the first's valence edge less the second's. Of the four methods, the last is the result, and the only one that the check against measurements speaks of. The substrate only sets the lattice in the plane. Strain is positive under tension, against a lattice that in an alloy is interpolated linearly between calculated ones.", "barriers_from_the_first_layer_into_the_second_eV": {"r²SCAN": {"electrons": -0.704, "holes": 0.213}, "HSE06": {"electrons": -0.671, "holes": 0.183}, "dielectric-dependent hybrid": {"electrons": -0.765, "holes": 0.024}, "that hybrid with spin–orbit coupling": {"electrons": -0.765, "holes": 0.024}}, "calculated_alignment": "between straddling and staggered, as one barrier is under 0.1 eV", "layers": [{"material": "β-Al₀.₇₅Ga₁.₂₅O₃", "is_an_ordered_model_of_an_alloy": true, "strains_along_the_cell_vectors_in_the_plane_percent": [0.82, 0.93], "principal_strains_in_the_plane_percent": [0.81, 0.96], "strain_along_the_growth_percent": -1.03, "mean_bonds_A": {"Al–O": 1.939, "Ga–O": 1.992, "Ga–O in tetrahedra": 1.847}, "electronic_permittivity_r2scan": 3.46, "share_of_exact_exchange": 0.289, "orbitals_of_the_edges_r2scan": {"valence": {"O 2p": 0.985, "Ga 4p": 0.005}, "conduction": {"O 2s": 0.304, "O 2p": 0.053, "Al 3s": 0.129, "Ga 4s": 0.495, "Ga 4p": 0.016}}, "gap_eV": {"r²SCAN": 3.568, "HSE06": 4.713, "dielectric-dependent hybrid": 5.847, "that hybrid with spin–orbit coupling": 5.848}, "structure_before_relaxing_A": {"symbols": ["O", "O", "O", "O", "O", "O", "O", "O", "O", "O", "O", "O", "Al", "Al", "Al", "Ga", "Ga", "Ga", "Ga", "Ga"], "cell": [[5.785, 0.0, 0.0], [-2.9179, 11.843862, 0.0], [0.0, 0.0, 2.975213]], "positions": [[0.154896, 1.954237, 0.0], [2.752158, 2.048988, 0.0], [0.039466, 5.874555, 0.0], [2.827633, 5.969306, 0.0], [0.114941, 9.794874, 0.0], [2.712203, 9.889625, 0.0], [4.286583, 0.047375, 1.487607], [1.573892, 3.872943, 1.487607], [4.171153, 3.967694, 1.487607], [-1.304054, 7.876168, 1.487607], [1.293208, 7.970919, 1.487607], [-1.419484, 11.796486, 1.487607], [2.976424, 4.026913, 0.0], [-0.109324, 7.816949, 0.0], [1.349626, 1.895018, 1.487607], [1.517474, 9.948844, 1.487607], [4.336464, 1.065948, 0.0], [-1.469364, 10.777914, 0.0], [-0.010414, 4.855983, 1.487607], [2.877514, 6.987878, 1.487607]]}, "structure_after_relaxing_A": {"symbols": ["O", "O", "O", "O", "O", "O", "O", "O", "O", "O", "O", "O", "Al", "Al", "Al", "Ga", "Ga", "Ga", "Ga", "Ga"], "cell": [[5.785, 0.0, 0.0], [-2.9179, 11.843862, 0.0], [0.0, 0.0, 2.96015]], "positions": [[0.214861, 1.959592, -0.0], [2.740147, 2.099738, -0.0], [0.02911, 5.90892, -0.0], [2.821825, 5.890413, -0.0], [0.083096, 9.738866, -0.0], [2.730902, 9.892472, -0.0], [4.289339, 0.056645, 1.480075], [1.583098, 3.847667, 1.480075], [4.12092, 3.977496, 1.480075], [-1.268194, 7.814347, 1.480075], [1.261799, 7.938604, 1.480075], [-1.408638, 11.886371, 1.480075], [2.942292, 4.033036, -0.0], [-0.099669, 7.778063, -0.0], [1.387064, 1.915685, 1.480075], [1.494576, 9.956505, 1.480075], [4.355614, 1.136865, -0.0], [-1.458576, 10.804021, -0.0], [-0.027605, 4.828384, 1.480075], [2.879034, 6.974926, 1.480075]]}}, {"material": "β-Ga₂O₃", "is_an_ordered_model_of_an_alloy": false, "strains_along_the_cell_vectors_in_the_plane_percent": [-0.41, -0.46], "principal_strains_in_the_plane_percent": [-0.48, -0.41], "strain_along_the_growth_percent": 0.27, "mean_bonds_A": {"Ga–O": 1.994, "Ga–O in tetrahedra": 1.841}, "electronic_permittivity_r2scan": 3.76, "share_of_exact_exchange": 0.266, "orbitals_of_the_edges_r2scan": {"valence": {"O 2p": 0.986, "Ga 4p": 0.005, "Ga 3d": 0.007}, "conduction": {"O 2s": 0.32, "O 2p": 0.01, "Ga 4s": 0.66, "Ga 4p": 0.01}}, "gap_eV": {"r²SCAN": 3.076, "HSE06": 4.225, "dielectric-dependent hybrid": 5.106, "that hybrid with spin–orbit coupling": 5.107}, "structure_before_relaxing_A": {"symbols": ["O", "O", "O", "O", "O", "O", "O", "O", "O", "O", "O", "O", "Ga", "Ga", "Ga", "Ga", "Ga", "Ga", "Ga", "Ga"], "cell": [[5.785, 0.0, 0.0], [-2.9179, 11.843862, 0.0], [0.0, 0.0, 3.047079]], "positions": [[0.154896, 1.954237, 0.0], [2.752158, 2.048988, 0.0], [0.039466, 5.874555, 0.0], [2.827633, 5.969306, 0.0], [0.114941, 9.794874, 0.0], [2.712203, 9.889625, 0.0], [4.286583, 0.047375, 1.523539], [1.573892, 3.872943, 1.523539], [4.171153, 3.967694, 1.523539], [-1.304054, 7.876168, 1.523539], [1.293208, 7.970919, 1.523539], [-1.419484, 11.796486, 1.523539], [2.976424, 4.026913, 0.0], [-0.109324, 7.816949, 0.0], [1.349626, 1.895018, 1.523539], [1.517474, 9.948844, 1.523539], [4.336464, 1.065948, 0.0], [-1.469364, 10.777914, 0.0], [-0.010414, 4.855983, 1.523539], [2.877514, 6.987878, 1.523539]]}, "structure_after_relaxing_A": {"symbols": ["O", "O", "O", "O", "O", "O", "O", "O", "O", "O", "O", "O", "Ga", "Ga", "Ga", "Ga", "Ga", "Ga", "Ga", "Ga"], "cell": [[5.785, 0.0, 0.0], [-2.9179, 11.843862, 0.0], [0.0, 0.0, 3.047164]], "positions": [[0.150551, 1.952329, -0.0], [2.751075, 2.05019, -0.0], [0.031508, 5.878118, -0.0], [2.835592, 5.965744, -0.0], [0.116024, 9.793672, -0.0], [2.716549, 9.891533, -0.0], [4.294542, 0.043813, 1.523582], [1.574974, 3.871741, 1.523582], [4.175499, 3.969602, 1.523582], [-1.3084, 7.87426, 1.523582], [1.292125, 7.972121, 1.523582], [-1.427442, 11.800049, 1.523582], [2.973762, 4.039016, -0.0], [-0.106662, 7.804845, 0.0], [1.352288, 1.882915, 1.523582], [1.514812, 9.960947, 1.523582], [4.333182, 1.069778, -0.0], [-1.466082, 10.774084, 0.0], [-0.007132, 4.852153, 1.523582], [2.874232, 6.991709, 1.523582]]}}], "superlattice": {"thicknesses_A": {"β-Al₀.₇₅Ga₁.₂₅O₃": 10.4, "β-Ga₂O₃": 10.7}, "atoms_held": [2, 5, 9, 12, 16, 19, 22, 25, 29, 32, 36, 39, 44, 47, 50, 53, 58, 61, 64, 67, 71, 74, 78, 81, 85, 88, 93, 96, 100, 103, 107, 110, 113, 116, 121, 124, 127, 130, 135, 138], "structure_before_relaxing_A": {"symbols": ["O", "O", "O", "O", "O", "O", "O", "O", "O", "O", "O", "O", "O", "O", "O", "O", "O", "O", "O", "O", "O", "O", "O", "O", "O", "O", "O", "O", "O", "O", "O", "O", "O", "O", "O", "O", "O", "O", "O", "O", "O", "O", "Al", "Al", "Al", "Al", "Al", "Al", "Al", "Al", "Al", "Al", "Ga", "Ga", "Ga", "Ga", "Ga", "Ga", "Ga", "Ga", "Ga", "Ga", "Ga", "Ga", "Ga", "Ga", "Ga", "Ga", "Ga", "Ga", "O", "O", "O", "O", "O", "O", "O", "O", "O", "O", "O", "O", "O", "O", "O", "O", "O", "O", "O", "O", "O", "O", "O", "O", "O", "O", "O", "O", "O", "O", "O", "O", "O", "O", "O", "O", "O", "O", "O", "O", "O", "O", "Ga", "Ga", "Ga", "Ga", "Ga", "Ga", "Ga", "Ga", "Ga", "Ga", "Ga", "Ga", "Ga", "Ga", "Ga", "Ga", "Ga", "Ga", "Ga", "Ga", "Ga", "Ga", "Ga", "Ga", "Ga", "Ga", "Ga", "Ga"], "cell": [[5.785, 0.0, 0.0], [-2.9179, 11.843862, 0.0], [0.0, 0.0, 21.025599]], "positions": [[0.214861, 1.959592, 0.0], [0.214861, 1.959592, 2.96015], [0.214861, 1.959592, 5.9203], [0.214861, 1.959592, 8.88045], [2.740147, 2.099738, 2.96015], [2.740147, 2.099738, 5.9203], [2.740147, 2.099738, 8.88045], [0.02911, 5.90892, 0.0], [0.02911, 5.90892, 2.96015], [0.02911, 5.90892, 5.9203], [0.02911, 5.90892, 8.88045], [2.821825, 5.890413, 2.96015], [2.821825, 5.890413, 5.9203], [2.821825, 5.890413, 8.88045], [0.083096, 9.738866, 0.0], [0.083096, 9.738866, 2.96015], [0.083096, 9.738866, 5.9203], [0.083096, 9.738866, 8.88045], [2.730902, 9.892472, 2.96015], [2.730902, 9.892472, 5.9203], [2.730902, 9.892472, 8.88045], [4.289339, 0.056645, 1.480075], [4.289339, 0.056645, 4.440225], [4.289339, 0.056645, 7.400375], [1.583098, 3.847667, 1.480075], [1.583098, 3.847667, 4.440225], [1.583098, 3.847667, 7.400375], [1.583098, 3.847667, 10.360525], [4.12092, 3.977496, 1.480075], [4.12092, 3.977496, 4.440225], [4.12092, 3.977496, 7.400375], [-1.268194, 7.814347, 1.480075], [-1.268194, 7.814347, 4.440225], [-1.268194, 7.814347, 7.400375], [-1.268194, 7.814347, 10.360525], [1.261799, 7.938604, 1.480075], [1.261799, 7.938604, 4.440225], [1.261799, 7.938604, 7.400375], [1.509262, 0.042509, 1.480075], [1.509262, 0.042509, 4.440225], [1.509262, 0.042509, 7.400375], [1.509262, 0.042509, 10.360525], [2.942292, 4.033036, 0.0], [2.942292, 4.033036, 2.96015], [2.942292, 4.033036, 5.9203], [2.942292, 4.033036, 8.88045], [-0.099669, 7.778063, 2.96015], [-0.099669, 7.778063, 5.9203], [-0.099669, 7.778063, 8.88045], [1.387064, 1.915685, 1.480075], [1.387064, 1.915685, 4.440225], [1.387064, 1.915685, 7.400375], [1.494576, 9.956505, 1.480075], [1.494576, 9.956505, 4.440225], [1.494576, 9.956505, 7.400375], [1.494576, 9.956505, 10.360525], [4.355614, 1.136865, 0.0], [4.355614, 1.136865, 2.96015], [4.355614, 1.136865, 5.9203], [4.355614, 1.136865, 8.88045], [-1.458576, 10.804021, 2.96015], [-1.458576, 10.804021, 5.9203], [-1.458576, 10.804021, 8.88045], [-0.027605, 4.828384, 1.480075], [-0.027605, 4.828384, 4.440225], [-0.027605, 4.828384, 7.400375], [2.879034, 6.974926, 1.480075], [2.879034, 6.974926, 4.440225], [2.879034, 6.974926, 7.400375], [2.879034, 6.974926, 10.360525], [0.150551, 1.952329, 11.884107], [0.150551, 1.952329, 14.931271], [0.150551, 1.952329, 17.978435], [2.751075, 2.05019, 11.884107], [2.751075, 2.05019, 14.931271], [2.751075, 2.05019, 17.978435], [2.751075, 2.05019, -0.0], [0.031508, 5.878118, 11.884107], [0.031508, 5.878118, 14.931271], [0.031508, 5.878118, 17.978435], [2.835592, 5.965744, 11.884107], [2.835592, 5.965744, 14.931271], [2.835592, 5.965744, 17.978435], [2.835592, 5.965744, -0.0], [0.116024, 9.793672, 11.884107], [0.116024, 9.793672, 14.931271], [0.116024, 9.793672, 17.978435], [2.716549, 9.891533, 11.884107], [2.716549, 9.891533, 14.931271], [2.716549, 9.891533, 17.978435], [2.716549, 9.891533, -0.0], [4.294542, 0.043813, 10.360525], [4.294542, 0.043813, 13.407689], [4.294542, 0.043813, 16.454853], [4.294542, 0.043813, 19.502017], [1.574974, 3.871741, 13.407689], [1.574974, 3.871741, 16.454853], [1.574974, 3.871741, 19.502017], [4.175499, 3.969602, 10.360525], [4.175499, 3.969602, 13.407689], [4.175499, 3.969602, 16.454853], [4.175499, 3.969602, 19.502017], [-1.3084, 7.87426, 13.407689], [-1.3084, 7.87426, 16.454853], [-1.3084, 7.87426, 19.502017], [1.292125, 7.972121, 10.360525], [1.292125, 7.972121, 13.407689], [1.292125, 7.972121, 16.454853], [1.292125, 7.972121, 19.502017], [-1.427442, 11.800049, 13.407689], [-1.427442, 11.800049, 16.454853], [-1.427442, 11.800049, 19.502017], [2.973762, 4.039016, 11.884107], [2.973762, 4.039016, 14.931271], [2.973762, 4.039016, 17.978435], [-0.106662, 7.804845, 11.884107], [-0.106662, 7.804845, 14.931271], [-0.106662, 7.804845, 17.978435], [-0.106662, 7.804845, -0.0], [1.352288, 1.882915, 10.360525], [1.352288, 1.882915, 13.407689], [1.352288, 1.882915, 16.454853], [1.352288, 1.882915, 19.502017], [1.514812, 9.960947, 13.407689], [1.514812, 9.960947, 16.454853], [1.514812, 9.960947, 19.502017], [4.333182, 1.069778, 11.884107], [4.333182, 1.069778, 14.931271], [4.333182, 1.069778, 17.978435], [-1.466082, 10.774084, 11.884107], [-1.466082, 10.774084, 14.931271], [-1.466082, 10.774084, 17.978435], [-1.466082, 10.774084, -0.0], [-0.007132, 4.852153, 10.360525], [-0.007132, 4.852153, 13.407689], [-0.007132, 4.852153, 16.454853], [-0.007132, 4.852153, 19.502017], [2.874232, 6.991709, 13.407689], [2.874232, 6.991709, 16.454853], [2.874232, 6.991709, 19.502017]]}, "structure_after_relaxing_A": {"symbols": ["O", "O", "O", "O", "O", "O", "O", "O", "O", "O", "O", "O", "O", "O", "O", "O", "O", "O", "O", "O", "O", "O", "O", "O", "O", "O", "O", "O", "O", "O", "O", "O", "O", "O", "O", "O", "O", "O", "O", "O", "O", "O", "Al", "Al", "Al", "Al", "Al", "Al", "Al", "Al", "Al", "Al", "Ga", "Ga", "Ga", "Ga", "Ga", "Ga", "Ga", "Ga", "Ga", "Ga", "Ga", "Ga", "Ga", "Ga", "Ga", "Ga", "Ga", "Ga", "O", "O", "O", "O", "O", "O", "O", "O", "O", "O", "O", "O", "O", "O", "O", "O", "O", "O", "O", "O", "O", "O", "O", "O", "O", "O", "O", "O", "O", "O", "O", "O", "O", "O", "O", "O", "O", "O", "O", "O", "O", "O", "Ga", "Ga", "Ga", "Ga", "Ga", "Ga", "Ga", "Ga", "Ga", "Ga", "Ga", "Ga", "Ga", "Ga", "Ga", "Ga", "Ga", "Ga", "Ga", "Ga", "Ga", "Ga", "Ga", "Ga", "Ga", "Ga", "Ga", "Ga"], "cell": [[5.785, 0.0, 0.0], [-2.9179, 11.843862, 0.0], [0.0, 0.0, 21.025599]], "positions": [[0.184215, 1.955617, 0.036863], [0.216139, 1.956414, 2.961455], [0.214861, 1.959592, 5.9203], [0.181885, 1.957318, 8.826847], [2.741573, 2.095361, 2.960665], [2.740147, 2.099738, 5.9203], [2.752826, 2.100386, 8.835872], [0.028913, 5.868881, -0.025484], [0.026539, 5.905747, 2.953474], [0.02911, 5.90892, 5.9203], [0.031663, 5.923071, 8.884952], [2.815195, 5.883966, 2.962932], [2.821825, 5.890413, 5.9203], [2.826034, 5.895508, 8.887336], [0.106229, 9.790829, -0.023789], [0.085785, 9.74328, 2.960453], [0.083096, 9.738866, 5.9203], [0.089391, 9.738639, 8.882711], [2.730829, 9.905681, 2.958515], [2.730902, 9.892472, 5.9203], [2.721008, 9.891057, 8.889746], [4.289805, 0.05079, 1.470972], [4.289339, 0.056645, 4.440225], [4.283426, 0.045998, 7.395321], [1.583225, 3.846943, 1.47824], [1.583098, 3.847667, 4.440225], [1.583798, 3.853124, 7.395244], [1.58602, 3.8835, 10.331615], [4.111887, 3.988824, 1.481259], [4.12092, 3.977496, 4.440225], [4.121928, 3.991553, 7.391051], [-1.300556, 7.831886, 1.529804], [-1.268194, 7.814347, 4.440225], [-1.268399, 7.819468, 7.395317], [-1.288462, 7.842545, 10.322247], [1.27825, 7.949443, 1.519318], [1.261799, 7.938604, 4.440225], [1.263072, 7.937274, 7.394853], [1.506829, 0.036077, 1.463934], [1.509262, 0.042509, 4.440225], [1.507121, 0.032208, 7.409513], [1.497426, -0.029747, 10.395567], [2.942004, 4.031918, -0.000435], [2.94153, 4.030334, 2.962735], [2.942292, 4.033036, 5.9203], [2.944302, 4.036129, 8.862317], [-0.094489, 7.780743, 2.97491], [-0.099669, 7.778063, 5.9203], [-0.091147, 7.788758, 8.866158], [1.391225, 1.910667, 1.486106], [1.387064, 1.915685, 4.440225], [1.390998, 1.910194, 7.387214], [1.504515, 9.959486, 1.471003], [1.494576, 9.956505, 4.440225], [1.494078, 9.955081, 7.401057], [1.50223, 9.95496, 10.38589], [4.339775, 1.114191, -0.021894], [4.358428, 1.129284, 2.953566], [4.355614, 1.136865, 5.9203], [4.340064, 1.113479, 8.883137], [-1.454179, 10.805695, 2.954897], [-1.458576, 10.804021, 5.9203], [-1.46079, 10.779222, 8.883073], [-0.029672, 4.815728, 1.476994], [-0.027605, 4.828384, 4.440225], [-0.024875, 4.833546, 7.404788], [2.869172, 6.958791, 1.478629], [2.879034, 6.974926, 4.440225], [2.881912, 6.97423, 7.401053], [2.8755, 6.984248, 10.364527], [0.145413, 1.973688, 11.889427], [0.150551, 1.952329, 14.931271], [0.147334, 1.973786, 17.982801], [2.750683, 2.061358, 11.887903], [2.751075, 2.05019, 14.931271], [2.750618, 2.057527, 17.980451], [2.751842, 2.100168, 0.028119], [0.026651, 5.866092, 11.893092], [0.031508, 5.878118, 14.931271], [0.021813, 5.862524, 17.984005], [2.837499, 5.967286, 11.893341], [2.835592, 5.965744, 14.931271], [2.829412, 5.954241, 17.969351], [2.826441, 5.900764, -0.027191], [0.111231, 9.78366, 11.888881], [0.116024, 9.793672, 14.931271], [0.114899, 9.791567, 17.977847], [2.716672, 9.877763, 11.896081], [2.716549, 9.891533, 14.931271], [2.716035, 9.895964, 17.9732], [2.727362, 9.891255, -0.029254], [4.294398, 0.052134, 10.3825], [4.293378, 0.039931, 13.411871], [4.294542, 0.043813, 16.454853], [4.29903, 0.060597, 19.497256], [1.578375, 3.873501, 13.409961], [1.574974, 3.871741, 16.454853], [1.585898, 3.875835, 19.54579], [4.150703, 3.971891, 10.316814], [4.175641, 3.965053, 13.405769], [4.175499, 3.969602, 16.454853], [4.138647, 3.966021, 19.558194], [-1.309129, 7.875212, 13.404645], [-1.3084, 7.87426, 16.454853], [-1.323018, 7.859917, 19.496604], [1.275688, 7.952598, 10.332541], [1.287772, 7.968528, 13.407266], [1.292125, 7.972121, 16.454853], [1.28935, 7.965081, 19.49615], [-1.428825, 11.805654, 13.413883], [-1.427442, 11.800049, 16.454853], [-1.421228, 11.819603, 19.481959], [2.981947, 4.045696, 11.873664], [2.973762, 4.039016, 14.931271], [2.979116, 4.035527, 17.990474], [-0.117329, 7.79052, 11.872078], [-0.106662, 7.804845, 14.931271], [-0.109714, 7.794667, 17.983245], [-0.12103, 7.789445, -0.007233], [1.353642, 1.897237, 10.36909], [1.354102, 1.890878, 13.40951], [1.352288, 1.882915, 16.454853], [1.351832, 1.897382, 19.510907], [1.511083, 9.953343, 13.413374], [1.514812, 9.960947, 16.454853], [1.511477, 9.963428, 19.490252], [4.332521, 1.07853, 11.899987], [4.333182, 1.069778, 14.931271], [4.33483, 1.077326, 17.97203], [-1.469831, 10.770263, 11.900482], [-1.466082, 10.774084, 14.931271], [-1.464971, 10.773243, 17.974446], [-1.465634, 10.800472, -0.020988], [-0.019445, 4.846562, 10.367444], [-0.00609, 4.845123, 13.41499], [-0.007132, 4.852153, 16.454853], [-0.02537, 4.823225, 19.500096], [2.87229, 6.994202, 13.412405], [2.874232, 6.991709, 16.454853], [2.862402, 6.965253, 19.50089]]}}, "run_times": ["r²SCAN relaxation of a strained layer in the DFT code, 2 runs (20 atoms): 21 to 31 s each on 16 vCPUs (AMD EPYC).", "r²SCAN bands and permittivity of a strained layer in the DFT code, 2 runs (20 atoms): 107 to 116 s each on 16 vCPUs (AMD EPYC, Intel Xeon).", "r²SCAN, HSE06, dielectric-dependent hybrid and spin–orbit levels of a strained layer in the DFT code, 2 runs (20 atoms): 101 to 137 s each on 16 vCPUs (Intel Xeon).", "r²SCAN relaxation of the superlattice (140 atoms): 148 s on 16 vCPUs (Intel Xeon)."]}